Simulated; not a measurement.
{"formula": "MgAl2O4", "space_group": "Fd-3m", "property": "phonon spectrum", "method": {"name": "harmonic phonons by finite displacements in r²SCAN", "program": "The DFT code for the forces and phonopy 4.13 for the interpolation, with our own scripts for the force constants and sums", "known_error": "In our tests of r²SCAN on insulators without moments, the highest optical frequency at Γ, without any longitudinal shift, was typically 1.3% from the measured one (91 crystals) and the entropy at 298 K 1.2% (62), with nine in ten within about 6 and 4%, but one soft polar mode was 30% too low."}, "notes": ["The force constants are from frozen waves at 8 distinct wavevectors, on a superlattice that is at least 22 Å across.", "The LO–TO splitting is from Born charges and ε∞ found by perturbation theory with r²SCAN.", "The optical frequencies at Γ are without the shift of the longitudinal modes.", "The sums over the modes are given whether or not the crystal survives to each temperature, and leave out anharmonicity and thermal expansion.", "An instability between the calculated wavevectors could be missed, as could a weak one to a uniform strain.", "The Debye temperature is that of a Debye spectrum with the same mean frequency, and can lie far from the usual one, which rests on the sound waves.", "The dispersion's lines are in the reciprocal axes of the conventional cell, and run from Γ up to the wave that doubles the primitive cell. At ζ = 0 the longitudinal modes have their shift for that direction.", "The remaining notes are on the crystal's structure and ground state.", "The gap in r²SCAN is typically 20 to 30% too narrow, by our tests."], "structure": {"origin_choice": 2, "cell": {"a": 8.084}, "sites": [["Mg", "8a", 0.125, 0.125, 0.125], ["Al", "16d", 0.5, 0.5, 0.5], ["O", "32e", 0.2636, 0.2636, 0.2636]], "relaxed_in": "r²SCAN", "starting_structure": "a measured one from the Crystallography Open Database"}, "values": {"has_imaginary_modes": false, "highest_frequency_cm-1": 855, "optical_frequencies_at_gamma_cm-1": [266, 266, 266, 310, 310, 310, 315, 315, 315, 345, 345, 345, 396, 396, 409, 409, 459, 459, 459, 477, 477, 477, 560, 560, 560, 583, 583, 583, 604, 604, 662, 671, 671, 671, 675, 675, 675, 754, 770], "highest_longitudinal_frequency_at_gamma_cm-1": 855, "frequencies_at_zone_boundary_cm-1": {"L": [143, 143, 216, 216, 255, 288, 308, 308, 352, 352, 362, 366, 366, 368, 393, 398, 426, 426, 430, 442, 442, 487, 487, 488, 488, 506, 506, 572, 578, 586, 586, 598, 598, 650, 657, 657, 659, 659, 717, 774, 806, 820], "X": [193, 193, 225, 225, 300, 300, 317, 317, 327, 327, 345, 345, 388, 388, 395, 395, 429, 429, 434, 434, 445, 445, 496, 496, 497, 497, 537, 537, 545, 545, 646, 646, 646, 646, 664, 664, 665, 665, 712, 712, 796, 796]}, "dispersion_cm-1": {"(ζ, 0, 0)": {"ζ = 0": [0, 0, 0, 266, 266, 266, 310, 310, 314, 315, 315, 315, 345, 345, 345, 396, 396, 409, 409, 459, 459, 459, 477, 477, 560, 560, 560, 581, 583, 583, 604, 604, 618, 662, 671, 671, 671, 675, 675, 754, 770, 855], "ζ = 1/2": [128, 128, 181, 244, 244, 284, 298, 312, 312, 337, 340, 340, 340, 378, 378, 394, 401, 429, 444, 455, 455, 486, 486, 490, 506, 506, 537, 541, 588, 594, 615, 615, 620, 635, 655, 655, 680, 680, 698, 770, 773, 826], "ζ = 1": [193, 193, 225, 225, 300, 300, 317, 317, 327, 327, 345, 345, 388, 388, 395, 395, 429, 429, 434, 434, 445, 445, 496, 496, 497, 497, 537, 537, 545, 545, 646, 646, 646, 646, 664, 664, 665, 665, 712, 712, 796, 796]}, "(ζ, ζ, 0)": {"ζ = 0": [0, 0, 0, 266, 266, 266, 310, 310, 314, 315, 315, 315, 345, 345, 345, 396, 396, 409, 409, 459, 459, 459, 477, 477, 560, 560, 560, 581, 583, 583, 604, 604, 618, 662, 671, 671, 671, 675, 675, 754, 770, 855], "ζ = 1/2": [124, 184, 225, 242, 263, 284, 292, 308, 318, 333, 336, 358, 375, 386, 394, 401, 426, 432, 435, 450, 463, 469, 474, 485, 486, 501, 530, 564, 565, 589, 605, 610, 615, 626, 652, 659, 659, 679, 719, 777, 784, 817], "ζ = 1": [193, 193, 225, 225, 300, 300, 317, 317, 327, 327, 345, 345, 388, 388, 395, 395, 429, 429, 434, 434, 445, 445, 496, 496, 497, 497, 537, 537, 545, 545, 646, 646, 646, 646, 664, 664, 665, 665, 712, 712, 796, 796]}, "(ζ, ζ, ζ)": {"ζ = 0": [0, 0, 0, 266, 266, 266, 310, 310, 314, 315, 315, 315, 345, 345, 345, 396, 396, 409, 409, 459, 459, 459, 477, 477, 560, 560, 560, 581, 583, 583, 604, 604, 618, 662, 671, 671, 671, 675, 675, 754, 770, 855], "ζ = 1/4": [88, 88, 184, 252, 252, 259, 309, 309, 316, 324, 324, 350, 357, 357, 366, 413, 413, 425, 425, 448, 470, 470, 484, 484, 490, 536, 536, 586, 588, 588, 599, 599, 606, 638, 660, 660, 671, 671, 707, 764, 780, 844], "ζ = 1/2": [143, 143, 216, 216, 255, 288, 308, 308, 352, 352, 362, 366, 366, 368, 393, 398, 426, 426, 430, 442, 442, 487, 487, 488, 488, 506, 506, 572, 578, 586, 586, 598, 598, 650, 657, 657, 659, 659, 717, 774, 806, 820]}}, "density_of_states": {"bin_width_cm-1": 50, "percent_of_modes": [0, 0, 2, 3, 5, 6, 11, 10, 13, 11, 6, 7, 9, 9, 2, 5, 2, 0]}, "mean_frequency_cm-1": 474, "mean_frequency_by_element_cm-1": {"Mg": 381, "Al": 429, "O": 519}, "debye_temperature_of_the_mean_frequency_K": 908, "widest_gap_cm-1": 0, "zero_point_energy_meV_per_atom": 88.1, "vibrational_free_energy_meV_per_atom": {"50 K": 88, "100 K": 88, "200 K": 84, "298 K": 76, "600 K": 17, "1000 K": -113}, "vibrational_entropy_J_per_K_mol_atoms": {"50 K": 0.2, "100 K": 1.2, "200 K": 5.8, "298 K": 11.3, "600 K": 25.1, "1000 K": 36.9}, "isochoric_heat_capacity_J_per_K_mol_atoms": {"50 K": 0.5, "100 K": 3.2, "200 K": 11.1, "298 K": 16.4, "600 K": 22.2, "1000 K": 23.9}, "isochoric_specific_heat_at_298_K_J_per_g_K": 0.805, "mean_on_site_force_constant_N_per_m": {"Mg": 239, "Al": 334, "O": 279}, "rms_displacement_along_one_axis_at_298_K_Å": {"Mg": 0.063, "Al": 0.057, "O": 0.062}, "rms_displacement_along_one_axis_at_0_K_Å": {"Mg": 0.046, "Al": 0.042, "O": 0.049}}, "measured": ["The measured heat capacity is 16.56 J/(K·mol of atoms), at 295 K, by differential scanning calorimetry (Harris et al., Optical Engineering, 2013).", "The measured highest Raman-active phonon that isn't an LO mode is 768 cm⁻¹, at room temperature, by Raman spectroscopy, on a single crystal (D’Ippolito et al., Journal of Raman Spectroscopy, 2015).", "A measured heat capacity is at constant pressure, and so tends to lie above one at constant volume. It also includes any share of the spins and of the conduction electrons.", "A measured frequency includes anharmonicity, which a harmonic one leaves out, and a mode that the measurement doesn't see can lie higher.", "Measured: Debye temperature 863 K (spinel, single crystal, 298 K, from elastic constants, Hill average from single-crystal elastic constants, ultrasonic pulse).", "Measured: Debye temperature 850 K (spinel, single crystal).", "Measured: Debye temperature 862 K (300 K, from elastic constants).", "Measured: heat capacity 120 J/(mol K), or 17.1 J/(K·mol of atoms) (spinel, 293 K).", "Measured: heat capacity 116 J/(mol K) (spinel, 288 to 320 K, mean over range).", "Measured: heat capacity 113 J/(mol K) (spinel).", "Measured: highest zone-centre phonon 782 cm⁻¹ (cubic spinel, single crystal, Raman spectroscopy).", "Measured: highest zone-centre phonon 768 cm⁻¹ (cubic spinel, single crystal, confocal Raman).", "Measured: standard entropy 80.63 J/(mol K) (spinel, 298 K, calorimetry).", "Measured: standard entropy 80.92 J/(mol K) (298.15 K, low-temperature calorimetry).", "Measured: standard entropy 80.59 J/(mol K) (298 K)."], "ground_state": {"method": "r²SCAN", "program": "dft", "energy_above_hull_meV_per_atom": 0, "magnetic_order": "none"}, "notes_on_the_results": {"notes": ["The zone's boundary is listed only where a wave doubles the cell. The softest mode there has 45% of its kinetic energy on O, 43% on Al and 12% on Mg, and moves the atoms mostly across the wavevector.", "The spectrum has no gap wider than 6 cm⁻¹."]}, "run_times": {"this_property": ["r²SCAN single point, 15 runs: from 3 s (14 atoms, 4×4×4 k-mesh) to 24 s (28 atoms, 32 k-points) on 4 vCPUs (Intel Xeon), summing to 4.4 min.", "r²SCAN single point, 33 runs (56 atoms, 16 k-points): 14 to 58 s each on 16 vCPUs (Intel Xeon), summing to 13 min.", "r²SCAN DFPT permittivity and Born charges with their ground state (14 atoms, 4×4×4 k-mesh, 4×4×4 k-mesh for the field's response in a reduced basis): 45 s on 4 vCPUs (Intel Xeon).", "phonopy, phonon spectrum and thermal properties from given force constants (14 atoms): 5 s on 4 vCPUs (AMD EPYC).", "phonopy, phonon density of states from given force constants (14 atoms): 4 s on 4 vCPUs (Intel Xeon).", "phonopy, phonon dispersion from given force constants (14 atoms): 3 s on 4 vCPUs (AMD EPYC).", "Together these used 3.9 vCPU-hours."]}}